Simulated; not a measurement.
{"formula": "K2SO4", "space_group": "Pnma", "property": "the optical frequencies, with the atoms that move in each", "method": {"name": "lattice dynamics at Γ, starting from the crystal as relaxed in HSE06+D3", "program": "our DFT code", "run_in": "HSE06+D3", "as_run": ["Our DFT code calculated the vibrations at Γ by perturbation theory in HSE06+D3, for the relaxed crystal. The force constants come from a coarser k-mesh than usual, and are corrected by the change that r²SCAN shows between the two."], "in_general": "The harmonic frequencies at the zone centre of the primitive cell are calculated in the ground state's own method and magnetic order, for a metal or an insulator. They leave out the longitudinal shift, anharmonicity and the rest of the zone, so they can't show that a crystal is stable. Against 15 or more crystals' measurements, r²SCAN's and HSE06's highest frequency was typically 2 or 3% off, more if soft. Our DFT code gives the force constants, or VASP the forces on displaced atoms, from which our own scripts take them. The scripts impose the crystal's symmetry and the acoustic sum rule, and find the modes."}, "notes": ["Our DFT code calculated the vibrations at Γ by perturbation theory in HSE06+D3, for the relaxed crystal. The force constants come from a coarser k-mesh than usual, and are corrected by the change that r²SCAN shows between the two."], "values": {"lowest_optical_vibration_at_Γ_in_cm⁻¹": 46, "highest_vibration_at_Γ_without_the_longitudinal_shift_in_cm⁻¹": 1205}, "structure": {"cell": {"a": 7.378, "b": 5.686, "c": 9.95}, "sites": [["K", "4c", 0.0122, 0.25, 0.2023], ["K", "4c", 0.3291, 0.25, 0.9103], ["S", "4c", 0.2673, 0.25, 0.5797], ["O", "4c", 0.2016, 0.25, 0.4392], ["O", "4c", 0.4662, 0.25, 0.5835], ["O", "8d", 0.1971, 0.0382, 0.648]], "relaxed_in": "HSE06+D3", "starting_structure": "a measured one from the Crystallography Open Database"}, "notes_on_the_results": {"notes": ["Optical vibrations at Γ in cm⁻¹, each with the element that has the largest share of its kinetic energy: 46 (66% O), 49 (56% O), 71 (41% K), 73 (53% O), 77 (50% O), 85 (88% O), 88 (50% O), 90 (84% O), 93 (51% O), 97 (39% O), 104 (79% O), 106 (50% O), 107 (74% K), 107 (69% K), 109 (90% O), 112 (56% K), 113 (64% K), 116 (57% O), 117 (97% K), 120 (48% K), 120 (71% O), 127 (53% K), 127 (49% K), 129 (49% K), 132 (64% K), 133 (58% K), 139 (48% O), 140 (81% K), 140 (84% K), 145 (87% O), 148 (60% K), 152 (59% K), 152 (52% O), 153 (47% O), 157 (51% K), 157 (46% K), 162 (42% K), 167 (69% K), 169 (66% K), 170 (73% K), 177 (77% K), 178 (61% K), 184 (56% K), 193 (88% K), 197 (78% K), 449 (100% O), 452 (100% O), 452 (100% O), 453 (100% O), 456 (100% O), 458 (100% O), 460 (100% O), 460 (100% O), 618 (76% O), 621 (77% O), 621 (76% O), 621 (76% O), 623 (76% O), 624 (78% O), 625 (77% O), 626 (77% O), 629 (77% O), 629 (80% O), 633 (79% O), 640 (80% O), 1018 (100% O), 1019 (100% O), 1019 (100% O), 1020 (100% O), 1128 (55% O), 1138 (56% O), 1140 (55% O), 1140 (55% O), 1141 (55% O), 1144 (55% O), 1146 (55% O), 1160 (56% O), 1181 (56% O), 1182 (55% O), 1203 (55% O), 1205 (55% O). In a polar crystal these are the transverse frequencies.", "Each element's frequency in cm⁻¹, if one of its atoms moved in every primitive cell, all in step, with the other atoms held, as a root mean square over sites and directions: K 138, S 832 and O 624. The root mean square of all the frequencies at Γ, with the three acoustic ones as zero, is 571 cm⁻¹."]}, "run_times": {"this_calculation": ["Our DFT code, HSE06+D3 DFPT Γ-point phonons with their ground state (28 atoms, 12 k-points): 20 min on 32 vCPUs (Intel Xeon).", "Our DFT code, r²SCAN DFPT Γ-point phonons with their ground state, 2 runs (28 atoms): 4.5 min (12 k-points) and 5.0 min (24 k-points) on 16 vCPUs.", "Together these used 13 vCPU-hours."]}}